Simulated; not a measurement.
{"formula": "GeSi3O8", "space_group": "P3_221", "property": "point defect", "of": {"defect": "V on Ge's site"}, "method": {"name": "r²SCAN supercell at one k-point, searched from several starting structures in PBEsol, corrected for its size, and set against HSE06's band edges", "program": "VASP 6.6.1, with our DFT code for the band edges and the permittivity, and pydefect 0.10.1 for the correction", "known_error": "Twenty-nine levels of Ti to Cu, nearly all in tetrahedral semiconductors, were 0.2 eV from measured ones on average, but both in gaps of over 3.5 eV were 0.8 too high; formation energies were 0.5 eV off for Schottky and Frenkel pairs, nearly all in halides, and a like calculation of neutral oxygen vacancies was 0.8 eV off."}, "notes": ["Charges from +1 to −1 were calculated, in a supercell of 72 atoms whose images lie 9.9 Å apart. There, at one mean-value k-point, away from Γ, VASP relaxed eleven defect structures with PBEsol, and then, with r²SCAN, the best at each charge that the defect held. A relaxation stops, often at its first step in the second functional, once it is predicted to gain under 4 meV more in the first or 8 meV in the second, and that gain is counted. One that runs out of steps may have up to 50 meV left. The size correction (after Kumagai and Oba) uses a static permittivity of 4.7 to 5.0 by axis.", "Where V has a partly filled d or f shell, its levels are less sure, since r²SCAN misplaces such a shell.", "The remaining notes are on the crystal's structure and ground state.", "The gap in r²SCAN is typically 20 to 30% too narrow, by our tests."], "caution": "Some of these results are doubtful; see the notes after them.", "values": {"host_band_gap_eV": 6.97, "stable_charges": [1, 0, -1], "transition_levels": [{"charges": "+1/0", "above_valence_band_eV": 3.38, "below_conduction_band_eV": 3.59}, {"charges": "0/-1", "above_valence_band_eV": 5.11, "below_conduction_band_eV": 1.86}], "formation_energy_with_fermi_level_at_valence_band_top_eV": {"+1": -2.71, "0": 0.66, "-1": 5.77}, "formation_energy_with_fermi_level_in_mid_gap_eV": 0.66, "growth_for_these_energies": {"favours_the_defect": "most", "chemical_potentials_from_elements_at_0_K_eV": {"V": -3.98, "Ge": -1.56}, "in_equilibrium_with": ["the phases into which the crystal would decompose, in its place", "solid SiO₂ from the Materials Project", "solid V₉O₁₇", "solid V₆O₁₃ from the Materials Project"]}, "unpaired_electrons": {"+1": 0, "0": 1, "-1": 2}, "capture_of_a_carrier": {"charge_before": 1, "captures": "electron", "zero_phonon_line_eV": 3.59, "relaxation_energy_eV": 1.06, "mean_phonon_energy_meV": 120, "huang_rhys_factor": 8.9, "classical_barrier_to_nonradiative_capture_eV": 1.51, "emission_peak_if_radiative_eV": 2.53, "emission_width_at_300_K_eV": 0.85}}, "structure": {"cell": {"a": 9.877, "c": 5.465}, "sites": [["Ge", "3a", 0.2359, 0, "2/3"], ["Si", "3a", 0.7296, 0, "2/3"], ["Si", "6c", 0.232, 0.5026, 0.6811], ["O", "6c", 0.0582, 0.8527, 0.5585], ["O", "6c", 0.0658, 0.3701, 0.5717], ["O", "6c", 0.1408, 0.7072, 0.2306], ["O", "6c", 0.2095, 0.6407, 0.7957]], "relaxed_in": "r²SCAN", "starting_structure": "an ordered model of a disordered alloy, made by putting other elements into a structure from the Materials Project or the Crystallography Open Database and relaxing it with the learned potential PET-OMat"}, "ground_state": {"method": "r²SCAN", "program": "our DFT code", "energy_above_hull_meV_per_atom": 22, "magnetic_order": "none"}, "notes_on_the_results": {"notes": ["Aligned by the mean electrostatic potential, HSE06's valence-band top lies 0.87 eV below r²SCAN's, and its conduction-band bottom 0.35 eV above r²SCAN's, whose gap is 5.75 eV with the supercell's settings. Unless it is said below, a deep level stays put while those edges move, so its depth changes by that edge's shift.", "At a charge of +1, it has 4 O at 1.72 Å, where Ge had 4 O at 1.73 Å. At a charge of 0, with one unpaired electron and 97% of the atoms' spin on one V, it has 4 O at 1.79 Å, where Ge had 4 O at 1.73 Å. At a charge of −1, with two unpaired electrons and 97% of the atoms' spin on one V, it has 4 O at 1.88 Å, where Ge had 4 O at 1.73 Å.", "These energies put the crystal 22 meV per atom above its competing phases of other formulas, which is within the functional's error, so it is taken as level with them, which narrows the chemical potentials' range or fixes them.", "At a charge of +1 the defect can capture an electron from the conduction-band bottom, which frees 3.59 eV. The atoms then move, by 1.7 amu^½ Å in mass-weighted distance, and give 1.06 eV to phonons, so the emission peaks at 2.53 eV. Of that relaxation, 0.37 eV is the correction for the cell's size, mostly for the ions' polarisation beyond it. The motion and its forces are only those within the cell. By the forces that set off that motion, the phonons' mean energy is 120 meV, and so the Huang–Rhys factor is 8.9. That makes the band 0.84 eV wide at half its height in the cold, and 0.85 eV at 300 K. The two states' parabolas cross 1.5 eV up, which is the classical barrier to capture without light. Any error in HSE06's gap passes into these energies. Stiff modes rule the phonons' mean energy, so the Huang–Rhys factor is a lower bound. This isn't the light of a transition within V's own d or f shells, which wasn't calculated. The electron is taken from its band's edge, though by this method it first traps itself in this crystal, by 0.86 eV, which would lower the zero-phonon line by as much. In our tests in GaN, this method's emission peaks were 0.15 to 0.9 eV too low.", "O₂ is taken as no richer than at 1000 K and 1 bar, and all else is at 0 K. With the Fermi level less than 2.71 eV above the valence-band top, or less than 1.20 eV below the conduction-band bottom, its energy is below zero, so it would form until it had pushed the Fermi level back.", "Only the nearest neighbours are listed, so longer bonds may be left out. HSE06 often makes so wide a gap too narrow, by a few tenths of an eV or, in the widest, by over 2 eV, so levels may lie further from one edge or both than is given, and one just inside the true gap may be missed. The edges' error also passes into the formation energies of charged states, and of those with a shallow or localised carrier."]}, "run_times": {"this_property": ["Our DFT code, r²SCAN single point (36 atoms, 36 k-points): 25 s on 4 vCPUs (AMD EPYC).", "Our DFT code, HSE06 single point with band energies (36 atoms, 16 k-points, bands at 1 k-point): 73 s on 16 vCPUs (AMD EPYC).", "Our DFT code, r²SCAN single point with band energies (36 atoms, 45 k-points, bands at 4 k-points): 38 s on 4 vCPUs (AMD EPYC).", "Our DFT code, r²SCAN DFPT Γ-point phonons, permittivity and Born charges with their ground state (36 atoms, 36 k-points, 36-point k-mesh for the density and further k-points of its own for the field's response): 1.9 min on 16 vCPUs (AMD EPYC).", "pydefect, finite-size charge corrections, 10 runs: 2 to 3 s each on 4 vCPUs (AMD EPYC), summing to 29 s.", "Its runs, timed or not, include those on the perfect crystal, and any on an element, but not those behind its hull of competing phases."]}}